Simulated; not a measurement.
{"formula": "Hf2CuGe", "space_group": "P2_1/m", "property": "pair of antisites", "of": {"defect": "Cu and Ge on each other's sites", "charge": 0}, "method": {"name": "r²SCAN supercell, relaxed in a fixed cell", "program": "dft", "known_error": "It wasn't checked against measurement; in our tests larger cells changed it by up to 0.52 eV, and may change it by more where the two atoms aren't neighbours or leave their sites."}, "notes": ["Two nearby atoms of unlike elements, from among Cu, Ge and Hf, were exchanged in a supercell of 64 atoms that repeats every 10.6 Å, and all atoms were relaxed in the fixed cell.", "An element's sites are numbered in the order in which the structure lists them.", "The values leave out spin–orbit coupling."], "values": {"energy_to_exchange_two_nearby_atoms_eV": 0.39}, "structure": {"cell": {"a": 5.327, "b": 3.736, "c": 7.577, "beta": 110.67}, "sites": [["Hf", "2e", 0.2042, 0.25, 0.4314], ["Hf", "2e", 0.2113, 0.25, 0.9221], ["Cu", "2e", 0.6535, 0.25, 0.2901], ["Ge", "2e", 0.6564, 0.25, 0.7899]], "relaxed_in": "r²SCAN", "starting_structure": "a calculated one from the Alexandria database"}, "ground_state": {"method": "r²SCAN", "program": "dft", "energy_above_hull_meV_per_atom": 50, "magnetic_order": "none"}, "notes_on_the_results": {"notes": ["The cheapest pair is Cu–Ge (2.42 Å), whose exchange takes 0.39 eV.", "The mean distance to the atoms that were nearest to each site goes from 2.42 to 2.50 Å with Ge on Cu's site (1 Cu and 1 Ge) and from 2.42 to 2.45 Å with Cu on Ge's site (1 Ge and 1 Cu).", "A learned potential (PET-OMat) gave DFT its first guess, and found no other low minimum by pushing the atoms around this pair, leaving aside any in which it goes back. Further pairs were relaxed only with that potential, which puts Cu–Hf1 (2.72 Å), Cu–Hf2 (2.72 Å), Cu–Hf1 (2.95 Å) and 6 more higher, though it can misrank them."]}, "run_times": {"this_property": ["The learned potential PET-OMat, relaxations of a supercell with an antisite pair (64 atoms, 10 defect positions): 29 s on 16 vCPUs (Intel Xeon).", "r²SCAN relaxation in a fixed cell, 2 runs (64 atoms, 12 k-points, 4 steps): 70 s to 1.9 min each on 16 vCPUs.", "r²SCAN single point, 4 runs: from 14 s (8 atoms, 1,176 k-points) to 8.1 min (64 atoms, 147 k-points) on 16 vCPUs (AMD EPYC), summing to 15 min.", "r²SCAN single point (8 atoms, 96 k-points): 17 s on 4 vCPUs (Intel Xeon).", "Together these used 5.0 vCPU-hours.", "Its runs, timed or not, include those on the perfect crystal."]}}